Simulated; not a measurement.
{"formula": "C7H19Cl2N3OPtS", "space_group": "Cc", "property": "effective masses", "method": {"name": "r²SCAN+rVV10 without spin–orbit coupling or phonons, as the bare bands' conductivity masses, averaged over each edge's carriers at 300 K", "program": "The DFT code and BoltzTraP2 26.3.1"}, "notes": ["A carrier's mass is the harmonic mean over directions.", "The distance to the next band is the least at one k-point, among the states within 0.1 eV of the edge.", "A density-of-states mass gives the effective density of states at 300 K, and can lie under the conductivity mass where a band isn't parabolic.", "Spin–orbit coupling on its heavy atoms can change the masses markedly.", "Values are capped at 50 mₑ. A heavier mass is only rough, and the interpolation's noise can make it far too light.", "Coordinates of k are in the reciprocal axes of the conventional cell.", "The remaining notes are on the crystal's structure and ground state.", "In a crystal of molecules, the gap in r²SCAN+rVV10 was typically 35 to 45% narrower than by G₀W₀ in our tests."], "values": {"electron_mass_mₑ": 4.2, "electron_masses_by_direction_mₑ": {"along c": 1.5, "normal to the bc plane": 20, "along b": "over 50"}, "electron_density_of_states_mass_mₑ": 8.7, "effective_density_of_conduction_states_at_300_K_per_cm3": 6.5e+20, "conduction_bottom_at": "zone-boundary point k = (0, 0, 0.5)", "distance_to_the_next_conduction_band_eV": 0.0, "hole_mass_mₑ": 36, "hole_masses_by_direction_mₑ": {"normal to the bc plane": 22, "along b": 42, "along c": "over 50"}, "hole_density_of_states_mass_mₑ": 15, "effective_density_of_valence_states_at_300_K_per_cm3": 1.5e+21, "valence_top_at": "near k = (0.5, 1, −0.27)", "distance_to_the_next_valence_band_eV": 0.0}, "structure": {"cell": {"a": 10.018, "b": 19.071, "c": 8.599, "beta": 119.2}, "sites": [["N", "4a", 0, 0.0243, 0], ["N", "4a", 0.0518, 0.1429, 0.0565], ["N", "4a", 0.234, 0.0605, 0.2338], ["H", "4a", 0.0313, 0.284, 0.5786], ["H", "4a", 0.0194, 0.2346, 0.1641], ["H", "4a", 0.0362, 0.0832, 0.5687], ["H", "4a", 0.0405, 0.4315, 0.4068], ["H", "4a", 0.0507, 0.4901, 0.5762], ["H", "4a", 0.1627, 0.4111, 0.6409], ["H", "4a", 0.1595, 0.1759, 0.322], ["H", "4a", 0.1718, 0.0436, 0.5189], ["H", "4a", 0.2011, 0.2285, 0.1802], ["H", "4a", 0.2448, 0.0106, 0.2802], ["H", "4a", 0.2808, 0.4592, 0.2764], ["H", "4a", 0.2872, 0.486, 0.9474], ["H", "4a", 0.3103, 0.4217, 0.4781], ["H", "4a", 0.3275, 0.2257, 0.9669], ["H", "4a", 0.3397, 0.3234, 0.341], ["H", "4a", 0.4175, 0.1893, 0.8481], ["H", "4a", 0.4558, 0.3747, 0.2825], ["H", "4a", 0.4845, 0.4379, 0.8452], ["H", "4a", 0.5069, 0.2866, 0.3522], ["Pt", "4a", 0.4339, 0.1105, 0.3128], ["C", "4a", 0.0518, 0.045, 0.4839], ["C", "4a", 0.0571, 0.4357, 0.5417], ["C", "4a", 0.0987, 0.0757, 0.0982], ["C", "4a", 0.1122, 0.1983, 0.189], ["C", "4a", 0.3357, 0.4671, 0.4206], ["C", "4a", 0.4227, 0.1945, 0.9773], ["C", "4a", 0.4574, 0.3345, 0.3729], ["O", "4a", 0.259, 0.0791, 0.9007], ["S", "4a", 0.4024, 0.1086, 0.0441], ["Cl", "4a", 0.1774, 0.3408, 0.9216], ["Cl", "4a", 0.4616, 0.1147, 0.5999]], "relaxed_in": "r²SCAN+rVV10", "starting_structure": "a measured one from the Crystallography Open Database"}, "ground_state": {"method": "r²SCAN+rVV10", "program": "dft", "energy_above_hull_meV_per_atom": 209, "magnetic_order": "none"}, "notes_on_the_results": {"notes": ["Electrons, whose edge lies at the zone-boundary point k = (0, 0, 0.5): 1.49 mₑ along c, 19.7 normal to the bc plane and 810 along b, with a harmonic mean of 4.16. Their density-of-states mass, with all bands and valleys, is 8.72 mₑ. Two bands meet at the edge, to within 5 meV.", "Holes, whose edge lies at a point near k = (0.5, 1, −0.27): 21.6 mₑ normal to the bc plane, 41.5 along b and 73 along c, with a harmonic mean of 35.7. Their density-of-states mass, with all bands and valleys, is 15.1 mₑ. At the edge's own wavevector, the next band lies 0.09 eV lower. Among the states within 0.1 eV of the edge, that vertical distance falls to zero."], "on_the_method": {"known_error": "We have no test on crystals of molecules or on bands as narrow as its electrons' and holes', whose masses depend strongly on the functional, and whose real carriers often hop as small polarons."}}, "run_times": {"this_property": ["r²SCAN+rVV10 single point with band energies, 6 runs (68 atoms, 16 k-points): from 17 s (bands at 2 k-points) to 5.0 min (bands at 320 k-points) on 16 vCPUs, summing to 13 min.", "BoltzTraP2, band interpolation and Boltzmann transport (68 atoms, 6 bands, 296 irreducible k-points): 3 s on 4 vCPUs (AMD EPYC).", "Together these used 3.5 vCPU-hours."]}}